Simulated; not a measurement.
{"formula": "CaMg5Sn6", "space_group": "Immm", "property": "optical response and colour of a metal", "method": {"name": "r²SCAN", "program": "dft", "known_error": "In our tests on 21 metals, its reflectance near 633 nm missed the measured one by 4 percentage points in the median, but by 19 to 28 in copper, TiN and AuAl₂, and in an earlier test by 38 in VN."}, "notes": ["The spectrum is that of independent particles, without local fields or spin–orbit coupling. The free electrons' damping isn't calculated, but taken as 0.1 eV. The transitions between bands are smeared by 0.1 eV, and their lifetimes, which would smooth peaks and dips, are left out.", "A reflectance is a flat surface's at normal incidence, and the colour is that of its mirror reflection in daylight. They and ε are means over polarisations. The film is free-standing and has that mean ε, and the sunlight is AM1.5G. The sphere is far smaller than the wavelength, and a value for a range is a mean over photon energy. The dip is the lowest clear local minimum from 390 to 750 nm, and its place is only rough.", "The lowest plasmon is taken as the first energy at which ε₁ rises through zero with an ε₂ under 2, or under 5 if that zero is sharp. The strongest peak of energy loss can lie far higher. Over 8 eV ε₁ often grazes zero, so the plasmon can be many eV wide, and another zero could have counted. Its energy hasn't been tested against measurement.", "The remaining notes are on the crystal's structure and ground state.", "r²SCAN puts grey tin, the reference for Sn, about 0.1 eV per atom too far below white tin, the metal (against the real difference in Mehl et al., arXiv:2010.07168). So a metal's formation energy can be about 0.1 eV too high for each Sn atom, as our fit to measured intermetallics also finds, with a wide scatter. That changes its energy above the hull only where elemental Sn is a competing phase."], "values": {"unscreened_plasma_energy_of_free_electrons_eV": 7.57, "least_unscreened_plasma_energy_over_polarisations_eV": 5.94, "polarisation_of_plasmon_and_onset": "along c", "lowest_plasmon_eV": 12.71, "interband_onset_eV": null, "reflectance_percent": {"450 nm": 66, "550 nm": 68, "633 nm": 72, "650 nm": 74}, "permittivity_at_633_nm": {"ε1": -10, "ε2": 15}, "dip_in_reflectance": {"wavelength_nm": 450, "reflectance_percent": 66}, "interband_ε2": {"0.5 eV": 87, "0.75 eV": 35, "1 eV": 22, "1.25 eV": 12, "1.5 eV": 9.0, "2 eV": 15, "3 eV": 14, "5 eV": 3.3}, "plasmonic_quality_−ε1/ε2_at_633_nm": 0.68, "colour_CIELAB": {"L*": 86, "a*": 0, "b*": 2, "C*": 2}, "sunlight_absorbed_by_an_opaque_piece_percent": 23, "daylight_through_a_10_nm_film_percent": 22, "width_of_hyperbolic_range_eV": 0.0, "absorption_of_a_small_sphere_in_water_um2_per_um3": {"400 to 700 nm": 13, "700 to 1350 nm": 3.1}, "mean_interband_ε2_from_800_to_2500_nm": 27}, "structure": {"cell": {"a": 4.637, "b": 8.675, "c": 14.418}, "sites": [["Ca", "2a", 0, 0, 0], ["Mg", "2d", 0.5, 0, 0.5], ["Mg", "4i", 0, 0, 0.335], ["Mg", "4j", 0.5, 0, 0.1744], ["Sn", "4h", 0, 0.2394, 0.5], ["Sn", "8l", 0, 0.2535, 0.1685]], "relaxed_in": "r²SCAN", "starting_structure": "a calculated one from the Alexandria database"}, "ground_state": {"method": "r²SCAN", "program": "dft", "energy_above_hull_meV_per_atom": 117, "magnetic_order": "none"}, "notes_on_the_results": {"notes": ["The free electrons' plasma energy is 7.57 eV (8.2 along a, 5.9 along b and 8.4 along c). The plasmon is given for light polarised along c, where the crystal conducts best. With the transitions between bands, the lowest plasmon lies at 12.71 eV, where that polarisation's ε₁ rises through zero and ε₂, with the free electrons' part, is 0.17.", "Up to 8 eV, the mean ε₂ of the transitions between bands has a local peak of 18 at 2.2 eV. For light polarised along c, the ε₂ of the transitions between bands is already over 1 at 0.3 eV, the lowest energy that is looked at, so no onset is given. A clear window, in which it stays under 1 just above the plasmon, is looked for only where the plasmon lies under 5 eV.", "At 633 nm, by axis, ε is −16 + 9.8i along a, 2.0 + 27i along b and −18 + 9.9i along c. Depending on the polarisation, it reflects 78% along a, 57% along b and 81% along c, a contrast of 24 points.", "The absorption of a small sphere of it in water has no strong, clear peak between 0.5 and 5 eV, but rises to 85 μm² per μm³ by 5 eV. The sphere's plasmon needs ε₁ near −3.5 and a small ε₂.", "From 1.49 eV to 2.16 eV, ε₁ is negative for one polarisation and positive for another. But to count as hyperbolic it has to be larger in size than ε₂ in both, and no such range is 0.05 eV wide. Within that stretch it comes nearest at 1.72 eV, where ε is −26 + 8.8i along a, 10 + 18i along b and −29 + 7.9i along c.", "The remaining notes are on the crystal's structure and ground state.", "The crystal's relaxation began in space group C2/m with 12 atoms in the primitive cell, and ended within 0.03 Å of the higher symmetry of space group Immm."]}, "run_times": {"this_property": ["r²SCAN single point with independent-particle optics (12 atoms, 216 k-points, 161 bands, k·p interpolation between the k-points): 98 s on 16 vCPUs (AMD EPYC)."]}}